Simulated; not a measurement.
{"formula": "LiGaCl4", "space_group": "P2_1/c", "property": "surface energy and band edges", "of": {"face": "(0 0 1)", "termination": "2 Cl, with Li at 0.76 Å beneath it as cut"}, "method": {"name": "r²SCAN on a slab, with HSE06 for the band edges that are marked so", "program": "dft", "known_error": "In our tests on ten faces, ionisation energies were on average 0.4 eV off in HSE06 and 0.8 in r²SCAN, and up to 1.1 and 1.7 too low (MgO), and seven faces' affinities 0.3 and 0.4 eV off on average, and up to 0.9 and 1.2; the surface energy is untested."}, "notes": ["The cut breaks 4.3 Li–Cl (2.59 Å) bonds per nm², for the two new faces together.", "The slab is bare and stoichiometric. A learned potential (PET-OMat) chose its cut and starting positions, from which r²SCAN relaxed it, with its middle held. A reconstruction may have been missed.", "The remaining notes are on the crystal's structure and ground state.", "The gap of a halide in r²SCAN is typically 25 to 35% too narrow, by our tests."], "caution": "Some of these results are doubtful; see the notes after them.", "structure": {"cell": {"a": 7.026, "b": 6.546, "c": 12.919, "beta": 92.95}, "sites": [["Li", "4e", 0.1488, 0.019, 0.3683], ["Ga", "4e", 0.2987, 0.1734, 0.6021], ["Cl", "4e", 0.0699, 0.1894, 0.1903], ["Cl", "4e", 0.1871, 0.6358, 0.0674], ["Cl", "4e", 0.3096, 0.1819, 0.9509], ["Cl", "4e", 0.432, 0.6767, 0.8086]], "relaxed_in": "r²SCAN", "starting_structure": "a calculated one from the Materials Project", "slab": {"atoms": 48, "thickness_A": 25.8, "surface_cell": {"a": 6.55, "b": 7.03, "gamma": 90.0}}}, "values": {"surface_energy_J_per_m2": 0.061, "ionisation_energy_eV": 8.24, "electron_affinity_eV": 3.05, "ionisation_energy_hse06_eV": 8.84, "electron_affinity_hse06_eV": 2.79, "gap_at_face_eV": 5.19, "tensile_surface_stress_averaged_over_directions_N_per_m": 0.0, "outer_atoms_move_out_from_slab_middle_A": {"Cl": 0.04}}, "ground_state": {"method": "r²SCAN", "program": "dft", "energy_above_hull_meV_per_atom": 0, "magnetic_order": "none"}, "notes_on_the_results": {"notes": ["The face is weakly bound and r²SCAN lacks long-range dispersion forces, so its surface energy may be too low."]}, "run_times": {"this_property": ["The learned potential PET-OMat, first guess at the structure, which DFT may not use (24 atoms): 16 s on 4 vCPUs (AMD EPYC).", "The learned potential PET-OMat, screening and relaxations of candidate slabs, 4 runs: from 80 s (at most 128 atoms, 1 face) to 12 min (at most 128 atoms, 13 faces) on 16 vCPUs (AMD EPYC), summing to 23 min.", "r²SCAN relaxation in a fixed cell, 10 runs (cell with vacuum): from 15 s (24 atoms, 9 k-points, 5 steps) to 69 s (72 atoms, 6 k-points, 8 steps) on 16 vCPUs (AMD EPYC), summing to 6.3 min.", "r²SCAN single point, 9 runs (cell with vacuum): from 15 s (48 atoms, 6 k-points) to 36 s (72 atoms, 8 k-points) on 16 vCPUs (AMD EPYC), summing to 3.5 min.", "r²SCAN single point, 9 runs: from 18 s (24 atoms, 4 k-points, cell with vacuum) to 42 s (24 atoms, 12 k-points, cell with vacuum) on 4 vCPUs (AMD EPYC), summing to 4.2 min.", "r²SCAN single point with band energies, 5 runs (cell with vacuum): from 42 s (48 atoms, 12 k-points, bands at 16 k-points) to 90 s (72 atoms, 6 k-points, bands at 17 k-points) on 16 vCPUs (AMD EPYC), summing to 5.3 min.", "r²SCAN single point with band energies, 2 runs (24 atoms, bands at 1 k-point): 16 s (8 k-points) and 19 s (18 k-points) on 4 vCPUs (AMD EPYC).", "HSE06 single point, 6 runs: from 17 s (24 atoms, 8 k-points) to 48 s (48 atoms, 2 k-points, cell with vacuum) on 16 vCPUs (AMD EPYC), summing to 3.4 min.", "Together these used 11 vCPU-hours.", "These runs were for 5 cuts of its faces together."]}}